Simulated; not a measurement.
{"formula": "Ti4CON2", "space_group": "P2/m", "property": "Bader charges", "method": {"name": "r²SCAN, with Bader's analysis of the density", "program": "our DFT code", "known_error": "In our tests on over 100 crystals, our DFT code's and VASP's mean charges of an element differed by 0.01 e in the median, and by about 0.3 e at most, in perchlorates, where our DFT code's match a calculation with all the electrons."}, "notes": ["A Bader charge is not an oxidation state: in a salt it's usually smaller, and in an alloy it also counts how the atoms share the space.", "Our own script averages the atoms' charges, and gives any maximum of the density on a bond between two like atoms of a non-metal or metalloid to those atoms.", "Electrons between the atoms, as in an electride, count as an atom's unless the density has a maximum there."], "values": {"mean_charges_e": {"Ti": 1.79, "C": -1.99, "O": -1.45, "N": -1.85}, "mean_basin_volumes_Å3": {"Ti": 7.9, "C": 12.4, "O": 10.9, "N": 11.3}}, "structure": {"cell": {"a": 5.213, "b": 3.011, "c": 5.25, "beta": 109.44}, "sites": [["Ti", "2m", 0.2641, 0, 0.7689], ["Ti", "2n", 0.2546, 0.5, 0.2404], ["C", "1a", 0, 0, 0], ["O", "1f", 0, 0.5, 0.5], ["N", "1e", 0.5, 0.5, 0], ["N", "1g", 0.5, 0, 0.5]], "relaxed_in": "r²SCAN", "starting_structure": "a calculated one from the Alexandria database"}, "ground_state": {"method": "r²SCAN", "program": "our DFT code", "energy_above_hull_meV_per_atom": 17, "magnetic_order": "none"}, "run_times": {"this_property": ["Our DFT code, r²SCAN single point with Bader charges (8 atoms, 1,024 k-points): 9 s on 16 vCPUs (AMD EPYC)."]}}